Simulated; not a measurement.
{"formula": "C12OBr10", "space_group": "P-1", "property": "band gap", "method": {"name": "HSE06, without phonons or spin–orbit coupling, but for the values that name the coupling", "program": "dft", "known_error": ""}, "notes": ["Coordinates of k are in the reciprocal axes of the conventional cell."], "values": {"band_gap_eV": 3.44, "gap_type": "indirect", "valence_top_at": "zone-boundary point k = (0.5, 0, 0.5)", "conduction_bottom_at": "Γ", "least_direct_gap_eV": 3.6, "least_direct_gap_at": "Γ", "band_gap_with_spin_orbit_eV": 3.43}, "structure": {"cell": {"a": 8.23, "b": 8.922, "c": 14.31, "alpha": 80.16, "beta": 84.18, "gamma": 63.39}, "sites": [["C", "2i", 0.0063, 0.257, 0.3905], ["C", "2i", 0.0297, 0.6358, 0.1427], ["C", "2i", 0.0365, 0.3587, 0.182], ["C", "2i", 0.0415, 0.2069, 0.4874], ["C", "2i", 0.1125, 0.5891, 0.875], ["C", "2i", 0.1133, 0.4681, 0.1869], ["C", "2i", 0.1277, 0.3086, 0.9088], ["C", "2i", 0.1275, 0.1606, 0.3242], ["C", "2i", 0.1903, 0.0552, 0.5185], ["C", "2i", 0.1968, 0.4223, 0.9191], ["C", "2i", 0.2769, 0.0092, 0.3555], ["C", "2i", 0.3077, 0.9553, 0.4522], ["O", "2i", 0.105, 0.1967, 0.2282], ["Br", "2i", 0.1118, 0.6555, 0.4233], ["Br", "2i", 0.128, 0.7846, 0.1543], ["Br", "2i", 0.2002, 0.7478, 0.8826], ["Br", "2i", 0.2093, 0.5509, 0.6479], ["Br", "2i", 0.232, 0.9855, 0.649], ["Br", "2i", 0.2476, 0.0818, 0.9656], ["Br", "2i", 0.3298, 0.3844, 0.2531], ["Br", "2i", 0.4076, 0.3517, 0.9878], ["Br", "2i", 0.4328, 0.8843, 0.2624], ["Br", "2i", 0.4914, 0.2485, 0.5073]], "relaxed_in": "r²SCAN+rVV10", "starting_structure": "a measured one from the Crystallography Open Database"}, "ground_state": {"method": "r²SCAN+rVV10", "program": "dft", "energy_above_hull_meV_per_atom": 264, "band_gap_eV": 2.59, "magnetic_order": "none"}, "notes_on_the_results": {"notes": ["The gap with spin–orbit coupling is HSE06's, less the 0.01 eV that the coupling takes from the gap in r²SCAN on this structure."]}, "run_times": {"this_property": ["HSE06 single point with band energies (46 atoms, 6 k-points, bands at 7 k-points): 67 s on 32 vCPUs (Intel Xeon).", "r²SCAN single point, 2 runs (46 atoms): 6 s (12 k-points) and 20 s (60 k-points) on 16 vCPUs (AMD EPYC).", "r²SCAN single point with band energies, 4 runs (46 atoms, 12 k-points): from 13 s (bands at 30 k-points) to 33 s (bands at 44 k-points) on 16 vCPUs, summing to 1.8 min.", "r²SCAN+SOC single point with band energies (46 atoms, 12 k-points, with a search for the band edges over many further k-points): 21 s on 16 vCPUs (AMD EPYC).", "Together these used 77 vCPU-minutes.", "Of these, the runs added for a study of the band edges with spin–orbit coupling (methods run: r²SCAN, r²SCAN+SOC) used 42 vCPU-minutes.", "A calculation may also rest on runs that weren't added for it."]}}